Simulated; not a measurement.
{"formula": "In3(PO4)2", "space_group": "I-43d", "property": "surface energy and band edges", "of": {"face": "(2 1 1)", "terminations": ["O, with PO2 at 0.36 Å beneath it as cut", "2 O, with In at 0.34 Å beneath it as cut"]}, "method": {"name": "r²SCAN on a slab", "program": "dft"}, "notes": ["The cut parts a slightly buckled plane of atoms, and a face that ends in the whole plane can have very different values.", "The cut breaks 6.5 In–O (2.10 to 2.47 Å), 1.3 In–In (2.66 Å) and 1.3 P–O (1.57 Å) bonds per nm², for the two new faces together.", "The slab's two sides differ, so its energy and stress are their means, and any pair of numbers is in the order of the terminations.", "The slab is bare and stoichiometric. A learned potential (PET-OMat) chose its cut.", "The remaining notes are on the crystal's structure and ground state.", "The gap in r²SCAN is typically 20 to 30% too narrow, by our tests."], "caution": "Some of these results are doubtful; see the notes after them.", "structure": {"cell": {"a": 11.165}, "sites": [["In", "24d", 0.2558, 0, 0.25], ["P", "16c", 0.0452, 0.0452, 0.0452], ["O", "16c", 0.214, 0.214, 0.214], ["O", "48e", 0.0376, 0.3812, 0.1263]], "relaxed_in": "r²SCAN", "starting_structure": "a measured one from the Crystallography Open Database", "slab": {"atoms": 260, "thickness_A": 22.8, "surface_cell": {"a": 9.67, "b": 15.79, "gamma": 90.0}}}, "values": {"mean_surface_energy_J_per_m2": null, "ionisation_energy_eV": null, "electron_affinity_eV": null}, "ground_state": {"method": "r²SCAN", "program": "dft", "energy_above_hull_meV_per_atom": 0, "magnetic_order": "none"}, "notes_on_the_results": {"notes": ["As cut, the slab has an electric field inside, from a polar cut or from charge that passes between its sides, and it wasn't relaxed. Another termination of this face needn't have one. Such a field tilts a slab's levels, and makes its energy depend on its thickness. So its figures are unreliable, and none is given as a value."], "on_the_method": {"known_error": "None applies, since it gives no value."}}, "run_times": {"this_property": ["The learned potential PET-OMat, first guess at the structure, which DFT may not use (52 atoms): 8 s on 4 vCPUs (AMD EPYC).", "The learned potential PET-OMat, screening and relaxations of candidate slabs, 7 runs: from 9 s (at most 128 atoms) to 11 min (at most 200 atoms, 2 faces) on 16 vCPUs, summing to 43 min.", "r²SCAN single point, 17 runs: from 16 s (104 atoms, 4 k-points, cell with vacuum) to 14 min (260 atoms, 15 k-points, cell with vacuum) on 16 vCPUs, summing to 94 min.", "r²SCAN single point, 5 runs: from 70 s (52 atoms, 36 k-points) to 9.8 min (52 atoms, 324 k-points) on 4 vCPUs (Intel Xeon), summing to 20 min.", "r²SCAN single point, 2 runs (52 atoms): 7 s (300 k-points) and 11 s (360 k-points) on one H100 GPU.", "r²SCAN relaxation in a fixed cell, 3 runs (104 atoms, cell with vacuum): from 8 s (4 k-points, 13 steps) to 11 s (16 k-points, 7 steps) on one H100 GPU, summing to 27 s.", "r²SCAN relaxation in a fixed cell, 8 runs (cell with vacuum): from 35 s (104 atoms, 4 k-points, 7 steps) to 24 min (156 atoms, 16 k-points, 10 steps) on 16 vCPUs, summing to 45 min.", "r²SCAN single point with band energies, 2 runs (156 atoms, cell with vacuum): 1.8 min (25 k-points, bands at 8 k-points) and 7.1 min (9 k-points, bands at 14 k-points) on 16 vCPUs.", "r²SCAN single point with band energies, 2 runs (52 atoms, bands at 1 k-point): 20 s (2×2×2 k-mesh) and 32 s (3×3×3 k-mesh) on 4 vCPUs (Intel Xeon).", "HSE06 single point with band energies (52 atoms, 2×2×2 k-mesh, bands at 1 k-point): 72 s on 16 vCPUs (AMD EPYC).", "HSE06 single point, 3 runs (104 atoms, 4 k-points, cell with vacuum): 2.4 to 6.6 min each on 16 vCPUs, summing to 13 min.", "Together these used 56 vCPU-hours and 45 s of an H100.", "These runs were for 6 cuts of its faces together."]}}